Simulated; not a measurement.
{"property": "binding energies and charge levels of a defect pair", "host": "Hf₀.₅Zr₀.₅O₂ in hafnia's polar orthorhombic form, with Hf and Zr in alternate (001) planes", "formula": "HfZrO4", "space_group": "Pc", "defect": "Sr on a site of Hf next to Y on a site of Hf", "symbol": "Sr_Hf–Y_Hf", "method": "The defects' values and the gaps are calculated by DFT, and not measured. The main ones are the hybrid HSE06's, with PBE0's and r²SCAN's beside them where those were obtained. The program is the DFT code, a plane-wave PAW code, at 420 eV, with one mean-value k-point in each supercell. In every functional the cell is held at r²SCAN's lattice, and the host's sites and the distances between them are r²SCAN's. At each charge r²SCAN relaxed many starts in the small cell (sites, bonds made or broken, spins and random moves), and the best of those in the main cell. HSE06 then relaxed the best few at the charges that might be stable, with further starts where a carrier might settle on one atom. PBE0, whose gap is wider, relaxed HSE06's lowest states again. Charged cells have Kumagai and Oba's correction (Phys. Rev. B 89, 195205), by our own code, with the static permittivity. Band edges are the perfect crystal's in the same functional, a hybrid's from a coarse mesh plus r²SCAN's change to a fine one, and they aren't shifted to the measured gap. As a check of the size, r²SCAN's lowest structures were relaxed again in the large cell. There is no spin–orbit coupling, dispersion term or vibrational energy. Each run's spin is collinear and fixed. Open shells with no net spin were tried only on dangling bonds in a covalent crystal, or where some moments had turned over by themselves. Holes on separate anions were mostly tried only with parallel spins, so their net spin is undecided.", "known_error": "Against 60 measured levels of pairs, most of them in Si and none a deep one in an oxide, this method's HSE06 missed by 0.09 eV on average and by at most 0.42, so close levels or spins may be in the wrong order, and 14 of the 60 came out metastable or at or beyond a band's edge. Against 18 measured binding energies HSE06 missed by 0.21 eV on average and by at most 0.74, nearly always binding too strongly. Other functionals' values weren't checked against measurements. Levels in wide-gap oxides and nitrides are probably less sure, since they move with the share of exact exchange. The large cell moved about 95% of r²SCAN's levels and bindings by 0.09 eV or less, though it tends to move a layered host's further. Searching 61 defects again, with three times the random moves, found a lower state in HSE06 for 5 of them, by 0.2 to 0.5 eV, and at 7 of 183 stable charges.", "definitions": "The two parts are nearest neighbours of their kinds of site, and an interstitial lies beside its partner or on an atom beside it. A binding energy is the separate parts' energy less the pair's, so it's positive where they attract. At a fixed charge the parts share it in the cheapest way that their counted states allow, which may leave a hole (h⁺) or an electron (e⁻) to the crystal. At a given Fermi level each has its own stable charge, and electrons come and go at that level. A neutral defect is the lowest of its neutral state and its charged ones with their carriers given to the crystal, at the band's edge or self-trapped. Each charge has the lowest sites, shape and spin that were found for it, so a level may join states on unlike sites. Levels are thermodynamic. Stable charges, structures and unlabelled values are HSE06's. A level at or just beyond an edge is of a localised state, and may lie inside the real gap, above all where HSE06's is too narrow. Another functional's values are for the same charges, from its own valence band, and may lie outside its own gap. They're left out where no such state was obtained in it, or its lowest isn't counted. A state isn't counted if a carrier has over 30% of its weight spread on the far half of the atoms, so shallow, hydrogen-like levels are missing, and such a donor or acceptor shows as charged across the gap. Nor is one in which the host breaks down at an extreme charge, by joining its anions with more holes than the parts bring or by further atoms leaving their sites, though most that have a milder charge's shape do count, as do most pairs with v_O at +2. Such states weren't searched in full. A state's energy is its cell's less the perfect cell's, with its electrons exchanged at the valence band's top and no reservoir for its atoms. Its nearest atoms are in Å from its middle. An atom's moment is the spin in its share of the cell, which can be a neighbour's dangling bond's. A small v is a vacancy.", "notes_with_values_in_HSE06_unless_they_name_another_method": ["At charges of +5 and above the search is much less sure in this polar host. In HSE06, like defects in polar HfO₂ and Hf₀.₅Zr₀.₅O₂ differed there by up to 2 eV.", "Some of these results are doubtful; see the notes after them."], "band_gap_eV": {"HSE06": 5.58, "PBE0": 6.35, "r2SCAN": 4.47}, "binding_energies": {"at_fixed_charge": [{"reaction": "Sr_Hf(+2) + Y_Hf(0) → Sr_Hf–Y_Hf(+2)", "doubt": "Undecided, since in HSE06 it would move by -0.6 eV with the rearranged states that aren't counted.", "binding_eV": {"HSE06": 0.23, "PBE0": 0.24, "r2SCAN": 0.19, "r2SCAN_in_the_large_cell": 0.27}}, {"reaction": "Sr_Hf(+1) + Y_Hf(0) → Sr_Hf–Y_Hf(+1)", "binding_eV": {"HSE06": 0.4, "PBE0": 0.41, "r2SCAN": 0.37, "r2SCAN_in_the_large_cell": 0.42}}, {"reaction": "Sr_Hf(+1) + Y_Hf(-1) → Sr_Hf–Y_Hf(0)", "binding_eV": {"HSE06": 0.34, "PBE0": 0.35, "r2SCAN": 0.34, "r2SCAN_in_the_large_cell": 0.39}}, {"reaction": "Sr_Hf(0) + Y_Hf(-1) → Sr_Hf–Y_Hf(-1)", "binding_eV": {"HSE06": 0.18, "PBE0": 0.18, "r2SCAN": 0.18, "r2SCAN_in_the_large_cell": 0.21}}, {"reaction": "Sr_Hf(-2) + Y_Hf(-1) → Sr_Hf–Y_Hf(-3)", "binding_eV": {"HSE06": -0.36, "PBE0": -0.36, "r2SCAN": -0.37, "r2SCAN_in_the_large_cell": -0.4}}], "by_fermi_level_in_HSE06": [{"fermi_level": "the host's own trapped hole's", "reaction": "Sr_Hf(+2) + Y_Hf(+1) + e⁻ → Sr_Hf–Y_Hf(+2)", "doubt": "Undecided, since in HSE06 it would move by -0.6 eV with the rearranged states that aren't counted.", "binding_eV": {"HSE06": 0.11}}, {"fermi_level": "mid-gap", "reaction": "Sr_Hf(-2) + Y_Hf(-1) → Sr_Hf–Y_Hf(-3)", "binding_eV": {"HSE06": -0.36}}, {"fermi_level": "the conduction band's bottom", "reaction": "Sr_Hf(-2) + Y_Hf(-1) → Sr_Hf–Y_Hf(-3)", "binding_eV": {"HSE06": -0.36}}], "between_neutral_defects_in_HSE06": {"binding_eV": {"HSE06": 0.44}, "with_their_carriers_in_the_crystal": []}}, "stable_charges_in_HSE06": [2, 1, 0, -1, -3], "charge_transition_levels": [{"transition": "(+2/+1)", "above_valence_band_eV": {"HSE06": 0.42, "PBE0": 0.8, "r2SCAN": -0.18, "r2SCAN_in_the_large_cell": -0.16}, "below_conduction_band_in_HSE06_eV": 5.16}, {"transition": "(+1/0)", "above_valence_band_eV": {"HSE06": 0.66, "PBE0": 1.04, "r2SCAN": 0.06, "r2SCAN_in_the_large_cell": 0.07}, "below_conduction_band_in_HSE06_eV": 4.92}, {"transition": "(0/-1)", "above_valence_band_eV": {"HSE06": 0.86, "PBE0": 1.24, "r2SCAN": 0.21, "r2SCAN_in_the_large_cell": 0.23}, "below_conduction_band_in_HSE06_eV": 4.72}, {"transition": "(-1/-3)", "above_valence_band_eV": {"HSE06": 1.46, "PBE0": 1.84, "r2SCAN": 0.64, "r2SCAN_in_the_large_cell": 0.68}, "below_conduction_band_in_HSE06_eV": 4.13}], "levels_of_metastable_charges_between": [{"transition": "(-1/-2)", "above_valence_band_eV": {"HSE06": 1.65, "r2SCAN": 0.66}, "below_conduction_band_in_HSE06_eV": 3.93}, {"transition": "(-2/-3)", "above_valence_band_eV": {"HSE06": 1.26, "r2SCAN": 0.61}, "below_conduction_band_in_HSE06_eV": 4.32}], "parts_alone": {"Sr_Hf": {"stable_charges_in_HSE06": [2, 1, 0, -2], "charge_transition_levels": [{"transition": "(+2/+1)", "above_valence_band_eV": {"HSE06": 0.59, "PBE0": 0.97, "r2SCAN": 0.0, "r2SCAN_in_the_large_cell": 0.0}, "below_conduction_band_in_HSE06_eV": 4.99}, {"transition": "(+1/0)", "above_valence_band_eV": {"HSE06": 0.7, "PBE0": 1.08, "r2SCAN": 0.04, "r2SCAN_in_the_large_cell": 0.05}, "below_conduction_band_in_HSE06_eV": 4.89}, {"transition": "(0/-2)", "above_valence_band_eV": {"HSE06": 1.19, "PBE0": 1.57, "r2SCAN": 0.36, "r2SCAN_in_the_large_cell": 0.37}, "below_conduction_band_in_HSE06_eV": 4.4}], "levels_of_metastable_charges_between": [{"transition": "(0/-1)", "above_valence_band_eV": {"HSE06": 1.37, "PBE0": 1.74, "r2SCAN": 0.36, "r2SCAN_in_the_large_cell": 0.36}, "below_conduction_band_in_HSE06_eV": 4.22}, {"transition": "(-1/-2)", "above_valence_band_eV": {"HSE06": 1.01, "PBE0": 1.39, "r2SCAN": 0.37, "r2SCAN_in_the_large_cell": 0.39}, "below_conduction_band_in_HSE06_eV": 4.57}]}, "Y_Hf": {"stable_charges_in_HSE06": [1, 0, -1], "charge_transition_levels": [{"transition": "(+1/0)", "above_valence_band_eV": {"HSE06": 0.47, "PBE0": 0.84, "r2SCAN": -0.15, "r2SCAN_in_the_large_cell": -0.12}, "below_conduction_band_in_HSE06_eV": 5.11}, {"transition": "(0/-1)", "above_valence_band_eV": {"HSE06": 0.6, "PBE0": 0.98, "r2SCAN": 0.04, "r2SCAN_in_the_large_cell": 0.05}, "below_conduction_band_in_HSE06_eV": 4.98}]}}, "states": [{"method": "HSE06", "charge": 2, "stable_for_fermi_levels_eV": [0.0, 0.42], "net_spin_μB": 3, "structure": "One Sr lies on a 7-fold site of Hf, with 8 O at 2.34 to 2.90 Å. One Y lies 0.45 Å from a 7-fold site of Hf, with 8 O at 2.11 to 2.53 Å. Those two atoms are 3.73 Å apart. Of the host's other atoms, these have drawn together: O–O from 2.54 to 1.46 Å. Its largest moments, in μB, are 0.80 on O, 0.70 on O, 0.52 on O, 0.46 on O and 0.24 on O.", "energy_eV": {"HSE06": 24054.415}, "of_which_Kumagai_Oba_correction_eV": -0.168, "nearest_atoms": ["Sr 1.43 -1.19 -0.15", "Y -1.43 1.19 0.15", "O -1.98 -0.54 -0.94", "O -2.65 2.48 1.30", "O 0.55 1.05 -0.88", "O -0.28 0.14 1.77", "O 0.05 -2.48 1.23", "O -2.77 2.39 -1.36", "O 0.12 2.38 -1.26", "O -0.14 -2.50 -1.48", "O 2.33 -0.12 1.86", "O 0.09 2.78 1.25", "O 2.77 -2.87 -1.43", "O 2.82 -2.70 1.26", "O 3.63 -0.27 -0.93", "O -3.01 -0.21 1.55", "O 4.57 0.34 1.73", "O 3.27 -5.34 -0.82", "O 5.83 0.29 -0.79"], "next_state_found": {"method": "HSE06", "higher_by_eV": {"HSE06": 0.0}, "net_spin_μB": 1, "structure": "One Sr lies on a 7-fold site of Hf, with 8 O at 2.34 to 2.90 Å. One Y lies 0.45 Å from a 7-fold site of Hf, with 8 O at 2.11 to 2.53 Å. Those two atoms are 3.73 Å apart. Of the host's other atoms, these have drawn together: O–O from 2.54 to 1.46 Å. Its largest moments, in μB, are 0.80 on O, -0.70 on O, 0.51 on O, 0.46 on O and -0.25 on O. With opposed moments it may be a broken-symmetry stand-in, in which case the true spin state and the gaps to other spins may differ."}}, {"method": "HSE06", "charge": 1, "stable_for_fermi_levels_eV": [0.42, 0.66], "net_spin_μB": 2, "structure": "One Sr lies on a 7-fold site of Hf, with 8 O at 2.35 to 2.92 Å. One Y lies 0.44 Å from a 7-fold site of Hf, with 8 O at 2.11 to 2.53 Å. Those two atoms are 3.73 Å apart. Of the host's other atoms, these have drawn together: O–O from 2.54 to 1.46 Å. Its largest moments, in μB, are 0.68 on O, 0.53 on O, 0.44 on O and 0.27 on O.", "energy_eV": {"HSE06": 24054.834}, "of_which_Kumagai_Oba_correction_eV": -0.118, "nearest_atoms": ["Sr 1.43 -1.19 -0.15", "Y -1.43 1.19 0.15", "O -2.65 2.47 1.30", "O -1.99 -0.54 -0.93", "O 0.56 1.04 -0.87", "O -0.29 0.15 1.79", "O -2.76 2.38 -1.36", "O 0.04 -2.47 1.23", "O 0.13 2.38 -1.26", "O -0.16 -2.48 -1.47", "O 2.33 -0.13 1.86", "O 2.73 -2.82 -1.44", "O 0.09 2.78 1.25", "O 2.80 -2.74 1.24", "O 3.62 -0.25 -0.94", "O -3.01 -0.21 1.55", "O 4.56 0.33 1.72", "O 5.82 0.28 -0.80"], "next_state_found": {"method": "HSE06", "higher_by_eV": {"HSE06": 0.19}, "net_spin_μB": 2, "structure": "One Sr lies 0.34 Å from a 7-fold site of Hf, with 8 O at 2.33 to 2.81 Å. One Y lies 0.47 Å from a 7-fold site of Hf, with 8 O at 2.11 to 2.52 Å. Those two atoms are 3.63 Å apart. Of the host's other atoms, these have drawn together: O–O from 2.54 to 1.45 Å. Its largest moments, in μB, are 0.71 on O, 0.59 on O, 0.32 on O and 0.23 on O."}}, {"method": "HSE06", "charge": 0, "stable_for_fermi_levels_eV": [0.66, 0.86], "net_spin_μB": 1, "structure": "One Sr lies on a 7-fold site of Hf, with 8 O at 2.33 to 2.86 Å. One Y lies 0.45 Å from a 7-fold site of Hf, with 8 O at 2.11 to 2.53 Å. Those two atoms are 3.69 Å apart. Of the host's other atoms, these have drawn together: O–O from 2.54 to 1.46 Å. Its largest moments, in μB, are 0.69 on O and 0.25 on O.", "energy_eV": {"HSE06": 24055.493}, "of_which_Kumagai_Oba_correction_eV": 0, "nearest_atoms": ["Sr 1.41 -1.18 -0.14", "Y -1.41 1.18 0.14", "O -2.61 2.47 1.29", "O -1.94 -0.55 -0.94", "O 0.58 1.07 -0.89", "O -0.26 0.14 1.77", "O 0.05 -2.49 1.24", "O -2.73 2.38 -1.37", "O 3.36 -0.20 -1.04", "O 0.13 2.41 -1.27", "O -0.14 -2.50 -1.49", "O 2.35 -0.16 1.88", "O 0.12 2.77 1.24", "O 2.73 -2.84 -1.44", "O 2.83 -2.75 1.24", "O -2.98 -0.22 1.54", "O 4.60 0.28 1.66"], "next_state_found": {"method": "HSE06", "higher_by_eV": {"HSE06": 0.04}, "net_spin_μB": 1, "structure": "One Sr lies on a 7-fold site of Hf, with 8 O at 2.31 to 2.82 Å. One Y lies 0.45 Å from a 7-fold site of Hf, with 8 O at 2.11 to 2.55 Å. Those two atoms are 3.67 Å apart. Of the host's other atoms, these have drawn together: O–Hf from 3.45 to 2.71 Å and O–O from 2.54 to 1.46 Å. Its largest moments, in μB, are 0.55 on O and 0.41 on O."}}, {"method": "HSE06", "charge": -1, "stable_for_fermi_levels_eV": [0.86, 1.46], "net_spin_μB": 0, "structure": "One Sr lies on a 7-fold site of Hf, with 8 O at 2.33 to 2.99 Å. One Y lies 0.44 Å from a 7-fold site of Hf, with 8 O at 2.10 to 2.59 Å. Those two atoms are 3.70 Å apart. Of the host's other atoms, these have drawn together: O–O from 2.54 to 1.46 Å.", "energy_eV": {"HSE06": 24056.354}, "of_which_Kumagai_Oba_correction_eV": 0.228, "nearest_atoms": ["Sr 1.41 -1.19 -0.11", "Y -1.41 1.19 0.11", "O -2.62 2.46 1.27", "O -1.95 -0.56 -0.95", "O -0.42 0.19 1.81", "O 0.57 1.04 -0.91", "O 0.02 -2.49 1.23", "O -2.75 2.38 -1.39", "O 3.39 -0.23 -1.02", "O 0.12 2.37 -1.29", "O 2.18 -0.31 2.00", "O 0.14 2.73 1.22", "O -0.14 -2.50 -1.50", "O 2.73 -2.84 -1.46", "O 2.83 -2.78 1.22", "O -3.04 -0.25 1.53"], "next_state_found": {"method": "HSE06", "higher_by_eV": {"HSE06": 0.28}, "net_spin_μB": 0, "structure": "One Sr lies on a 7-fold site of Hf, with 8 O at 2.33 to 2.90 Å. One Y lies on a 7-fold site of Hf, with 7 O at 2.16 to 2.38 Å. Those two atoms are 3.62 Å apart. Of the host's other atoms, these have drawn together: O–O from 2.54 to 1.45 Å and Hf–O from 3.28 to 2.28 Å."}}, {"method": "HSE06", "charge": -2, "stable_for_fermi_levels_eV": null, "net_spin_μB": 1, "structure": "One Sr lies on a 7-fold site of Hf, with 8 O at 2.31 to 3.11 Å. One Y lies on a 7-fold site of Hf, with 8 O at 2.15 to 2.96 Å. Those two atoms are 3.74 Å apart. Its largest moments, in μB, are 0.63 on O and 0.32 on O.", "energy_eV": {"HSE06": 24058.005}, "of_which_Kumagai_Oba_correction_eV": 0.602}, {"method": "HSE06", "charge": -3, "stable_for_fermi_levels_eV": [1.46, 5.58], "net_spin_μB": 0, "structure": "One Sr lies on a 7-fold site of Hf, with 8 O at 2.27 to 3.10 Å. One Y lies on a 7-fold site of Hf, with 7 O at 2.15 to 2.40 Å. Those two atoms are 3.59 Å apart.", "energy_eV": {"HSE06": 24059.265}, "of_which_Kumagai_Oba_correction_eV": 1.118, "nearest_atoms": ["Sr 1.31 1.23 -0.01", "Y -1.31 -1.23 0.01", "O -2.20 -2.99 -0.86", "O -0.27 0.09 -1.45", "O -2.75 -0.11 1.29", "O 0.39 3.10 -0.90", "O -0.12 0.09 1.43", "O -0.65 -2.29 1.92", "O 0.56 -2.27 -0.83", "O -2.94 -0.11 -1.34", "O 3.25 2.30 -0.91", "O 1.98 2.22 2.11", "O 2.72 -0.27 1.34", "O 2.60 -0.34 -1.40"], "next_state_found": {"method": "HSE06", "higher_by_eV": {"HSE06": 0.03}, "net_spin_μB": 0, "structure": "One Sr lies on a 7-fold site of Hf, with 8 O at 2.23 to 3.13 Å. One Y lies on a 7-fold site of Hf, with 7 O at 2.15 to 2.35 Å. Those two atoms are 3.72 Å apart."}}, {"method": "HSE06", "charge": -4, "stable_for_fermi_levels_eV": null, "net_spin_μB": 1, "structure": "One Sr lies on a 7-fold site of Hf, with 8 O at 2.26 to 3.10 Å. One Y lies on a 7-fold site of Hf, with 8 O at 2.15 to 2.82 Å. Those two atoms are 3.63 Å apart. Its largest moments, in μB, are 0.33 on Zr.", "energy_eV": {"HSE06": 24065.266}, "of_which_Kumagai_Oba_correction_eV": 1.746}, {"method": "HSE06", "charge": -5, "stable_for_fermi_levels_eV": null, "net_spin_μB": 0, "structure": "One Sr lies on a 7-fold site of Hf, with 8 O at 2.27 to 3.06 Å. One Y lies on a 7-fold site of Hf, with 8 O at 2.16 to 2.48 Å. Those two atoms are 3.68 Å apart.", "energy_eV": {"HSE06": 24070.604}, "of_which_Kumagai_Oba_correction_eV": 2.293}, {"method": "HSE06", "charge": -6, "stable_for_fermi_levels_eV": null, "net_spin_μB": 1, "structure": "One Sr lies on a 7-fold site of Hf, with 8 O at 2.29 to 3.01 Å. One Y lies on a 7-fold site of Hf, with 8 O at 2.14 to 2.95 Å. Those two atoms are 3.60 Å apart. Of the host's other atoms, these have drawn together: O–Zr from 3.45 to 2.87 Å and Hf–O from 3.28 to 2.35 Å. Of the host's other atoms, these have drawn apart: Zr–O from 2.26 to 3.07 Å. Its largest moments, in μB, are 0.41 on Zr and 0.23 on Zr.", "energy_eV": {"HSE06": 24076.443}, "of_which_Kumagai_Oba_correction_eV": 3.166}, {"method": "HSE06", "charge": -7, "stable_for_fermi_levels_eV": null, "net_spin_μB": 0, "structure": "One Sr lies on a 7-fold site of Hf, with 8 O at 2.28 to 3.00 Å. One Y lies on a 7-fold site of Hf, with 8 O at 2.14 to 2.51 Å. Those two atoms are 3.66 Å apart. Of the host's other atoms, these have drawn together: Zr–Zr from 3.76 to 3.08 Å, O–Zr from 3.45 to 2.61 Å and Hf–O from 3.28 to 2.34 Å. Of the host's other atoms, these have drawn apart: Zr–O from 2.26 to 3.07 Å.", "energy_eV": {"HSE06": 24081.713}, "of_which_Kumagai_Oba_correction_eV": 3.97}, {"method": "HSE06", "charge": -8, "stable_for_fermi_levels_eV": null, "net_spin_μB": 1, "structure": "One Sr lies on a 7-fold site of Hf, with 8 O at 2.29 to 2.99 Å. One Y lies on a 7-fold site of Hf, with 8 O at 2.15 to 2.46 Å. Those two atoms are 3.66 Å apart. Of the host's other atoms, these have drawn together: Zr–Zr from 3.76 to 3.01 Å, O–Zr from 3.45 to 2.59 Å and Hf–O from 3.28 to 2.29 Å. Of the host's other atoms, these have drawn apart: Zr–O from 2.26 to 3.12 Å. Its largest moments, in μB, are 0.38 on Zr.", "energy_eV": {"HSE06": 24087.837}, "of_which_Kumagai_Oba_correction_eV": 5.072}], "search": {"charges_tried": [-8, -7, -6, -5, -4, -3, -2, -1, 0, 1, 2], "r2SCAN_relaxations_in_the_small_cell": 629, "r2SCAN_relaxations_in_the_main_cell": 84, "HSE06_relaxations": 58}, "host_crystal": {"lattice": "relaxed in r²SCAN", "primitive_cell_Å": ["0.0000 5.0513 0.0000", "-0.0078 0.0000 5.0786", "5.2656 0.0000 -0.0080"], "atoms_Å": ["Hf 0.1747 1.1744 0.0010", "Zr 5.1052 3.8692 2.5347", "Zr 2.4724 1.1821 2.5387", "Hf 2.8075 3.8769 -0.0031", "O 0.6838 2.1651 1.8207", "O 4.5383 2.8609 4.3656", "O 1.9054 2.1904 4.3696", "O 3.3166 2.8862 1.8166", "O 1.2180 4.8622 3.8199", "O 4.0558 0.1906 1.2611", "O 1.4230 4.8608 1.2651", "O 3.8508 0.1891 3.8159"], "static_permittivity_in_r2SCAN_xx_yy_zz": [20.5, 25.8, 24.5], "supercells": {"small": {"atoms": 96, "nearest_image_Å": 10.5}, "main": {"atoms": 144, "nearest_image_Å": 12.5, "matrix": [[-2, 1, -1], [1, -2, -1], [-1, -2, 1]], "k_point": [0.188, 0.187, -0.25]}, "large": {"atoms": 312, "nearest_image_Å": 16}}}, "notes_on_the_results": {"notes_with_values_in_HSE06_unless_they_name_another_method": ["Sr_Hf–Y_Hf(+2) has another spin within 0.1 eV, so its spin is undecided.", "Sr_Hf–Y_Hf(+2) has more bonds between the host's anions than at -3, so its further holes may be held by the rearranged host as much as by the defect.", "Sr_Hf–Y_Hf(+1) has more bonds between the host's anions than at -3, so its further holes may be held by the rearranged host as much as by the defect.", "Sr_Hf–Y_Hf(+1) has a state in which atoms of the host have joined or left their sites to take the further holes, which isn't counted. It would lie under the less positive charges for a Fermi level below 1.13 eV. The state that is given lies 0.75 eV above it.", "Sr_Hf(+2) has more bonds between the host's anions than at -2, so its further holes may be held by the rearranged host as much as by the defect.", "Sr_Hf(+1) has more bonds between the host's anions than at -2, so its further holes may be held by the rearranged host as much as by the defect.", "Sr_Hf(+2) has a state in which atoms of the host have joined or left their sites to take the further holes, which isn't counted. It would lie under the less positive charges for a Fermi level below 0.96 eV. The state that is given lies 0.63 eV above it.", "As the cell gives it, Y_Hf would also take the charge -5 within 0.5 eV of the conduction band. That isn't counted, as those electrons may be the host's own, and so may those of any level as near to that band.", "Y_Hf(+1) has a state in which atoms of the host have joined or left their sites to take the further holes, which isn't counted. It would lie under the less positive charges for a Fermi level below 0.85 eV. The state that is given lies 0.62 eV above it.", "Y_Hf(+2) has a state in which atoms of the host have joined or left their sites to take the further holes, which isn't counted. It would lie under the less positive charges for a Fermi level below 0.67 eV.", "In HSE06 the host traps a hole by itself, 0.34 eV from the band's edge, so a further one that a defect holds no more than 0.05 eV deeper isn't counted."]}, "run_times": ["search of many r²SCAN relaxations, four at a time, in the small cell, 14 runs (96 atoms): 1,417 to 4,998 s each on 16 vCPUs (AMD EPYC, Intel Xeon).", "r²SCAN relaxation, in the main cell, 85 runs: 76 to 713 s each on 8 vCPUs (AMD EPYC, Intel Xeon).", "HSE06 band edges, in the primitive cell (12 atoms): 27 s on 32 vCPUs (AMD EPYC).", "r²SCAN band edges, in the primitive cell, 2 runs (12 atoms): 9 to 48 s each on 32 vCPUs (AMD EPYC).", "HSE06 relaxation, in the main cell, 59 runs: 7 to 44 s each on one H100.", "r²SCAN relaxation, in the large cell: 78 s on 32 vCPUs (AMD EPYC).", "r²SCAN relaxation, in the large cell, 6 runs: 7 to 15 s each on one H100.", "PBE0 relaxation, in the main cell, 7 runs: 6 to 11 s each on one H100.", "PBE0 band edges, in the primitive cell (12 atoms): 24 s on 32 vCPUs (AMD EPYC)."]}